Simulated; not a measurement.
{"formula": "YTiO3", "space_group": "Pnma", "property": "the elastic constants, and the bulk, shear and Young's moduli, in a hybrid", "method": {"name": "small strains in a hybrid, starting from the crystal as relaxed in r²SCANh", "program": "dft", "run_in": "r²SCANh", "as_run": ["The DFT code strained the relaxed crystal in r²SCANh. Its stresses aren't corrected for its coarse k-mesh, since r²SCAN may not hold this insulator's state."], "in_general": "The crystal is strained slightly along each independent direction, in the hybrid that relaxed it and its own magnetic order. Each cell's atoms are relaxed on a coarse k-mesh, and r²SCAN's change of stress on a fine one corrects for that, except in a magnetic or correlated insulator, or where a strain nearly closes r²SCAN's gap. The moduli are Hill's means at 0 K. The DFT code relaxes the crystal and each strained cell's atoms, and gives the stresses. Our own scripts combine them and fit the constants."}, "notes": ["The DFT code strained the relaxed crystal in r²SCANh. Its stresses aren't corrected for its coarse k-mesh, since r²SCAN may not hold this insulator's state."], "structure": {"cell": {"a": 5.71, "b": 7.575, "c": 5.309}, "sites": [["Y", "4c", 0.0754, 0.25, 0.4763], ["Ti", "4a", 0, 0, 0], ["O", "4c", 0.4569, 0.25, 0.6232], ["O", "8d", 0.1903, 0.5576, 0.6904]], "relaxed_in": "r²SCANh", "starting_structure": "a measured one from the Crystallography Open Database"}, "values": {"bulk_modulus_in_GPa": 196, "shear_modulus_in_GPa": 80, "Young's_modulus_in_GPa": 211}, "notes_on_the_results": {"notes": ["Elastic constants in GPa (atoms relaxed under strains of about 1%, x along a and y in the plane of a and b): C₁₁ = 319, C₁₂ = 163, C₁₃ = 166, C₂₂ = 283, C₂₃ = 112, C₃₃ = 298, C₄₄ = 74.0, C₅₅ = 80.5, C₆₆ = 98.4.", "A polycrystal, by Hill's mean: bulk modulus 196 GPa, shear modulus 80.0 GPa, Young's modulus 211 GPa, Poisson's ratio 0.32."]}, "run_times": {"this_calculation": ["r²SCANh relaxation in a fixed cell for the elastic constants, 7 runs (20 atoms, 32 k-points, spin-polarised): from 85 s (5 steps) to 4.4 min (6 steps) on 16 vCPUs, summing to 15 min."]}}